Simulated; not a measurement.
{"formula": "AgAuZn5", "space_group": "Imma", "property": "Mössbauer parameters", "of": {"nucleus": "197Au"}, "method": {"name": "r²SCAN", "program": "dft", "known_error": "Those of linear gold(I) were 11 to 38% too small, and those of square-planar gold(III) up to 1.9 mm/s off, most of all where the measured one is near zero."}, "notes": ["Spin–orbit coupling is left out, which can move the gradients at and beside Au. In our tests it moved some heavy elements' by next to nothing, and Bi's in Bi₂Se₃ by over half."], "values": {"sites": {"Au": {"isomer_shift_mm_per_s": null, "quadrupole_splitting_mm_per_s": 0.67, "Vzz_1e21_V_per_m2": 5.96, "asymmetry": 0.64, "Vzz_axis": "at 87° to its shortest bond (to Zn)"}}}, "structure": {"cell": {"a": 8.073, "b": 8.215, "c": 6.743}, "sites": [["Ag", "4e", 0, 0.25, 0.3123], ["Au", "4a", 0, 0, 0], ["Zn", "4e", 0, 0.25, 0.7], ["Zn", "8g", 0.25, 0.0073, 0.25], ["Zn", "8i", 0.2183, 0.25, 0.987]], "relaxed_in": "r²SCAN", "starting_structure": "a calculated one from the Alexandria database"}, "ground_state": {"method": "r²SCAN", "program": "dft", "energy_above_hull_meV_per_atom": 37, "magnetic_order": "none"}, "notes_on_the_results": {"notes": ["The parameters are for atoms at rest. Velocities are for the γ ray of 77.3 keV. The splitting has the sign of eQVzz, for the ground level's tabulated quadrupole moment Q of +547 mb (Stone, IAEA, INDC(NDS)-0833, 2021).", "At Au the isomer shift comes out as +2.39 mm/s.", "At Au, a coarser mesh of k-points changes the quadrupole splitting by 0.04 mm/s.", "By Löwdin's projections in the DFT code, Au's d orbitals hold 9.75 electrons, and dxy + dx²−y² − (dxz + dyz)/2 − dz² is −0.01, with z along the axis of Vzz. These counts move charge from anions to cations, so they compare only between sites with like neighbours, and to about 0.03 electron. A positive imbalance makes Vzz more positive, but uneven p orbitals, which aren't counted, often outweigh it.", "The isomer shift is against a source in Pt, from the density at the nucleus by a straight line that is fitted to the measured shifts of 12 sites. It misses those by nearly a fifth of their range, so the shift isn't given as a value."]}, "run_times": {"this_property": ["r²SCAN single point with electric field gradients (14 atoms, 864 k-points): 69 s on 4 vCPUs (Intel Xeon).", "r²SCAN single point with electric field gradients on a coarser k-mesh as a check (14 atoms, 360 k-points): 20 s on 4 vCPUs (Intel Xeon).", "r²SCAN single point (14 atoms, 360 k-points): 24 s on 16 vCPUs (Intel Xeon).", "Together these used 12 vCPU-minutes."]}}